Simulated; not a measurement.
{"series": "A free film of Hf0.5Zr0.5O2 with faces that come from the fluorite cube's {110}, 8 layers of cations thick, at its crystal's own lattice, with 3 × (O replaced by 2 F) on each face of the cell", "what_changes": "the phase and its face", "about": "These values are gathered from the members' own records, and the series may have further members that aren't given here. A pair of members is compared in the methods that have both. The methods disagree on it if two put it in opposite orders, each by more than any stated margin, and it's otherwise too close to tell if one is within that margin. Signs are counted likewise. A percentage is null where the mean size is within the margin. Agreement between methods doesn't show that they're right.", "quantities": [{"quantity": "the mean surface energy of its two faces, against free HF and H2O at 0 K, in J/m²", "methods_and_checks": ["Single points, in VASP unless another code is named, on r²SCAN+rVV10 structures that the learned potential PET-MAD searched, at 0 K with static nuclei. One-shot HSE06 is HSE06's energy and levels on r²SCAN+rVV10's orbitals, without self-consistency. It hasn't been checked against measurements. A search with twice the effort, from another seed, found a lower form, by over 0.02 J/m², in 3 of 34 films with an ending or moved ions that keep their phase. The largest gain was 0.09 J/m², or 8% of their mean surface energy. The records give the forms so found, but a film with no such start may have missed as much."], "members": [{"member": "monoclinic (P2₁/c), (-101)", "note": "It lies on another cut of the crystal than the one that breaks the fewest bonds, on which it ended higher or left its phase. Its cut leaves part of a rumpled layer on each face, so each of its layers here joins parts of two. Like films may lie on either cut, and a difference between them can be mainly due to that. The bare film that its change counts from lies on another cut of the crystal, so that change includes rearranging the film from one cut to the other.", "r²SCAN+rVV10": -1.314, "r²SCAN": -1.443, "PBEsol": -1.227, "LDA": -1.394, "one-shot HSE06": -1.272}, {"member": "monoclinic (P2₁/c), (011)", "note": "It lies on another cut of the crystal than the one that breaks the fewest bonds, on which it ended higher or left its phase. Its cut leaves part of a rumpled layer on each face, so each of its layers here joins parts of two. Like films may lie on either cut, and a difference between them can be mainly due to that. The bare film that its change counts from lies on another cut of the crystal, so that change includes rearranging the film from one cut to the other. Its cut leaves two unlike faces.", "r²SCAN+rVV10": -1.068, "r²SCAN": -1.225, "PBEsol": -1.012, "LDA": -1.113, "one-shot HSE06": -1.087}, {"member": "monoclinic (P2₁/c), (110)", "note": "It lies on another cut of the crystal than the one that breaks the fewest bonds, on which it ended higher or left its phase. Its cut leaves part of a rumpled layer on each face, so each of its layers here joins parts of two. Like films may lie on either cut, and a difference between them can be mainly due to that. The bare film that its change counts from lies on another cut of the crystal, so that change includes rearranging the film from one cut to the other. Its cut leaves two unlike faces.", "r²SCAN+rVV10": -0.876, "r²SCAN": -1.04, "PBEsol": -0.834, "LDA": -0.916, "one-shot HSE06": -0.913}, {"member": "polar orthorhombic (Pca2₁), (011)", "note": "A film that we count as having left this phase is 0.06 J/m² lower in r²SCAN+rVV10. Its faces have over 11 μC/cm² of uncancelled charge. It lies on another cut of the crystal than the one that breaks the fewest bonds, on which it ended higher or left its phase. Its cut leaves part of a rumpled layer on each face, so each of its layers here joins parts of two. Like films may lie on either cut, and a difference between them can be mainly due to that. The bare film that its change counts from lies on another cut of the crystal, so that change includes rearranging the film from one cut to the other. The bare film that its change counts from is only metastable, 0.35 J/m² over one that has left the phase, in r²SCAN+rVV10."}, {"member": "polar orthorhombic (Pca2₁), (101)", "note": "A film that we count as having left this phase is 0.04 J/m² lower in r²SCAN+rVV10. Its faces have over 11 μC/cm² of uncancelled charge. It lies on another cut of the crystal than the one that breaks the fewest bonds, on which it ended higher or left its phase. Its cut leaves part of a rumpled layer on each face, so each of its layers here joins parts of two. Like films may lie on either cut, and a difference between them can be mainly due to that. The bare film that its change counts from lies on another cut of the crystal, so that change includes rearranging the film from one cut to the other. The bare film that its change counts from is only metastable, 0.21 J/m² over one that has left the phase, in r²SCAN+rVV10."}, {"member": "polar orthorhombic (Pca2₁), (110)", "note": "It lies on another cut of the crystal than the one that breaks the fewest bonds, on which it ended higher or left its phase. Its cut leaves part of a rumpled layer on each face, so each of its layers here joins parts of two. Like films may lie on either cut, and a difference between them can be mainly due to that. The bare film that its change counts from lies on another cut of the crystal, so that change includes rearranging the film from one cut to the other. Its cut leaves two unlike faces.", "r²SCAN+rVV10": -1.011, "r²SCAN": -1.184, "PBEsol": -0.977, "LDA": -1.09, "one-shot HSE06": -1.06}, {"member": "tetragonal (P4₂/nmc), (100)", "note": "It was cut through a plane of cations, which left at least one face grooved or stepped, with its outer plane only partly filled. Its layers here are equal groups of cations in order of their heights as cut, and one may span two planes. It lies on another cut of the crystal than the one that breaks the fewest bonds, on which it ended higher or left its phase. Like films may lie on either cut, and a difference between them can be mainly due to that. The bare film that its change counts from lies on another cut of the crystal, so that change includes rearranging the film from one cut to the other. The bare film that its change counts from is only metastable, 0.30 J/m² over one that has left the phase, in r²SCAN+rVV10.", "r²SCAN+rVV10": -1.065, "r²SCAN": -1.235, "PBEsol": -1.026, "LDA": -1.13, "one-shot HSE06": -1.109}, {"member": "tetragonal (P4₂/nmc), (112)", "note": "It narrowly fails our marks, and is counted as having left its phase, though it may only be a distorted form of that."}], "agreement": {"margin": 0.02, "all methods": {"on_each_member's_sign": {"agree": 5, "disagree": 0}, "on_each_pair's_order": {"agree": 9, "disagree": 0, "too_close_to_tell": 1}}, "r²SCAN against r²SCAN+rVV10": {"on_each_member's_sign": {"agree": 5, "disagree": 0}, "on_each_pair's_order": {"agree": 9, "disagree": 0, "too_close_to_tell": 1}, "mean_difference": -0.159, "mean_absolute_difference_as_percent_of_the_mean_size": 14.9, "mean_absolute_difference_in_changes_between_members_as_percent_of_their_mean_size": 10.8}, "PBEsol against r²SCAN+rVV10": {"on_each_member's_sign": {"agree": 5, "disagree": 0}, "on_each_pair's_order": {"agree": 9, "disagree": 0, "too_close_to_tell": 1}, "mean_difference": 0.0516, "mean_absolute_difference_as_percent_of_the_mean_size": 4.8, "mean_absolute_difference_in_changes_between_members_as_percent_of_their_mean_size": 13.2}, "LDA against r²SCAN+rVV10": {"on_each_member's_sign": {"agree": 5, "disagree": 0}, "on_each_pair's_order": {"agree": 9, "disagree": 0, "too_close_to_tell": 1}, "mean_difference": -0.0618, "mean_absolute_difference_as_percent_of_the_mean_size": 5.8, "mean_absolute_difference_in_changes_between_members_as_percent_of_their_mean_size": 12.2}, "one-shot HSE06 against r²SCAN+rVV10": {"on_each_member's_sign": {"agree": 5, "disagree": 0}, "on_each_pair's_order": {"agree": 9, "disagree": 0, "too_close_to_tell": 1}, "mean_difference": -0.0214, "mean_absolute_difference_as_percent_of_the_mean_size": 3.6, "mean_absolute_difference_in_changes_between_members_as_percent_of_their_mean_size": 22.2}}}, {"quantity": "the film's energy over the compound's usual crystal, against free HF and H2O at 0 K, in meV per cation", "methods_and_checks": ["Single points, in VASP unless another code is named, on r²SCAN+rVV10 structures that the learned potential PET-MAD searched, at 0 K with static nuclei. One-shot HSE06 is HSE06's energy and levels on r²SCAN+rVV10's orbitals, without self-consistency. It hasn't been checked against measurements. A search with twice the effort, from another seed, found a lower form, by over 0.02 J/m², in 3 of 34 films with an ending or moved ions that keep their phase. The largest gain was 0.09 J/m², or 8% of their mean surface energy. The records give the forms so found, but a film with no such start may have missed as much."], "members": [{"member": "monoclinic (P2₁/c), (-101)", "note": "It lies on another cut of the crystal than the one that breaks the fewest bonds, on which it ended higher or left its phase. Its cut leaves part of a rumpled layer on each face, so each of its layers here joins parts of two. Like films may lie on either cut, and a difference between them can be mainly due to that. The bare film that its change counts from lies on another cut of the crystal, so that change includes rearranging the film from one cut to the other.", "r²SCAN+rVV10": -359.2, "r²SCAN": -394.4, "PBEsol": -335.3, "LDA": -381.1, "one-shot HSE06": -347.8}, {"member": "monoclinic (P2₁/c), (011)", "note": "It lies on another cut of the crystal than the one that breaks the fewest bonds, on which it ended higher or left its phase. Its cut leaves part of a rumpled layer on each face, so each of its layers here joins parts of two. Like films may lie on either cut, and a difference between them can be mainly due to that. The bare film that its change counts from lies on another cut of the crystal, so that change includes rearranging the film from one cut to the other. Its cut leaves two unlike faces.", "r²SCAN+rVV10": -313.4, "r²SCAN": -359.1, "PBEsol": -296.7, "LDA": -326.3, "one-shot HSE06": -318.8}, {"member": "monoclinic (P2₁/c), (110)", "note": "It lies on another cut of the crystal than the one that breaks the fewest bonds, on which it ended higher or left its phase. Its cut leaves part of a rumpled layer on each face, so each of its layers here joins parts of two. Like films may lie on either cut, and a difference between them can be mainly due to that. The bare film that its change counts from lies on another cut of the crystal, so that change includes rearranging the film from one cut to the other. Its cut leaves two unlike faces.", "r²SCAN+rVV10": -260.5, "r²SCAN": -309.5, "PBEsol": -248.5, "LDA": -272.8, "one-shot HSE06": -271.9}, {"member": "polar orthorhombic (Pca2₁), (011)", "note": "A film that we count as having left this phase is 0.06 J/m² lower in r²SCAN+rVV10. Its faces have over 11 μC/cm² of uncancelled charge. It lies on another cut of the crystal than the one that breaks the fewest bonds, on which it ended higher or left its phase. Its cut leaves part of a rumpled layer on each face, so each of its layers here joins parts of two. Like films may lie on either cut, and a difference between them can be mainly due to that. The bare film that its change counts from lies on another cut of the crystal, so that change includes rearranging the film from one cut to the other. The bare film that its change counts from is only metastable, 0.35 J/m² over one that has left the phase, in r²SCAN+rVV10.", "r²SCAN+rVV10": -188.8, "r²SCAN": -229.0, "PBEsol": -168.3, "LDA": -203.7, "one-shot HSE06": -191.5}, {"member": "polar orthorhombic (Pca2₁), (101)", "note": "A film that we count as having left this phase is 0.04 J/m² lower in r²SCAN+rVV10. Its faces have over 11 μC/cm² of uncancelled charge. It lies on another cut of the crystal than the one that breaks the fewest bonds, on which it ended higher or left its phase. Its cut leaves part of a rumpled layer on each face, so each of its layers here joins parts of two. Like films may lie on either cut, and a difference between them can be mainly due to that. The bare film that its change counts from lies on another cut of the crystal, so that change includes rearranging the film from one cut to the other. The bare film that its change counts from is only metastable, 0.21 J/m² over one that has left the phase, in r²SCAN+rVV10.", "r²SCAN+rVV10": -231.4, "r²SCAN": -266.2, "PBEsol": -202.2, "LDA": -244.6, "one-shot HSE06": -218.8}, {"member": "polar orthorhombic (Pca2₁), (110)", "note": "It lies on another cut of the crystal than the one that breaks the fewest bonds, on which it ended higher or left its phase. Its cut leaves part of a rumpled layer on each face, so each of its layers here joins parts of two. Like films may lie on either cut, and a difference between them can be mainly due to that. The bare film that its change counts from lies on another cut of the crystal, so that change includes rearranging the film from one cut to the other. Its cut leaves two unlike faces.", "r²SCAN+rVV10": -251.0, "r²SCAN": -284.7, "PBEsol": -224.9, "LDA": -269.1, "one-shot HSE06": -237.7}, {"member": "tetragonal (P4₂/nmc), (100)", "note": "It was cut through a plane of cations, which left at least one face grooved or stepped, with its outer plane only partly filled. Its layers here are equal groups of cations in order of their heights as cut, and one may span two planes. It lies on another cut of the crystal than the one that breaks the fewest bonds, on which it ended higher or left its phase. Like films may lie on either cut, and a difference between them can be mainly due to that. The bare film that its change counts from lies on another cut of the crystal, so that change includes rearranging the film from one cut to the other. The bare film that its change counts from is only metastable, 0.30 J/m² over one that has left the phase, in r²SCAN+rVV10.", "r²SCAN+rVV10": -213.7, "r²SCAN": -243.8, "PBEsol": -190.4, "LDA": -242.6, "one-shot HSE06": -195.4}, {"member": "tetragonal (P4₂/nmc), (112)", "note": "It narrowly fails our marks, and is counted as having left its phase, though it may only be a distorted form of that.", "r²SCAN+rVV10": -239.2, "r²SCAN": -268.6, "PBEsol": -204.1, "LDA": -254.1, "one-shot HSE06": -211.7}], "agreement": {"margin": 3.0, "all methods": {"on_each_member's_sign": {"agree": 8, "disagree": 0}, "on_each_pair's_order": {"agree": 26, "disagree": 1, "too_close_to_tell": 1}}, "r²SCAN against r²SCAN+rVV10": {"on_each_member's_sign": {"agree": 8, "disagree": 0}, "on_each_pair's_order": {"agree": 27, "disagree": 0, "too_close_to_tell": 1}, "mean_difference": -37.3, "mean_absolute_difference_as_percent_of_the_mean_size": 14.5, "mean_absolute_difference_in_changes_between_members_as_percent_of_their_mean_size": 13.1}, "PBEsol against r²SCAN+rVV10": {"on_each_member's_sign": {"agree": 8, "disagree": 0}, "on_each_pair's_order": {"agree": 27, "disagree": 0, "too_close_to_tell": 1}, "mean_difference": 23.3, "mean_absolute_difference_as_percent_of_the_mean_size": 9.1, "mean_absolute_difference_in_changes_between_members_as_percent_of_their_mean_size": 13.5}, "LDA against r²SCAN+rVV10": {"on_each_member's_sign": {"agree": 8, "disagree": 0}, "on_each_pair's_order": {"agree": 27, "disagree": 0, "too_close_to_tell": 1}, "mean_difference": -17.1, "mean_absolute_difference_as_percent_of_the_mean_size": 6.7, "mean_absolute_difference_in_changes_between_members_as_percent_of_their_mean_size": 9.8}, "one-shot HSE06 against r²SCAN+rVV10": {"on_each_member's_sign": {"agree": 8, "disagree": 0}, "on_each_pair's_order": {"agree": 27, "disagree": 1}, "mean_difference": 7.95, "mean_absolute_difference_as_percent_of_the_mean_size": 5.0, "mean_absolute_difference_in_changes_between_members_as_percent_of_their_mean_size": 24.6}}}, {"quantity": "the film's gap, in eV", "methods_and_checks": ["Single points, in VASP unless another code is named, on r²SCAN+rVV10 structures that the learned potential PET-MAD searched, at 0 K with static nuclei. One-shot HSE06 is HSE06's energy and levels on r²SCAN+rVV10's orbitals, without self-consistency. The crystals' ionisation energies in HSE06, one-shot or self-consistent, against 9 from photoemission on oxides and GaN: 7% off on average (our mark is 10%), and 3 are too large in size; the changes between them are 71% off (mark 50%), and 24 of 27 go the right way. This missed our marks. A search with twice the effort, from another seed, found a lower form, by over 0.02 J/m², in 3 of 34 films with an ending or moved ions that keep their phase. The largest gain was 0.09 J/m², or 8% of their mean surface energy. The records give the forms so found, but a film with no such start may have missed as much. One-shot gaps are wider than self-consistent ones by 10% in TiO2, 32% in CeO2, and within 5% of them in our other compounds that had both."], "members": [{"member": "monoclinic (P2₁/c), (-101)", "note": "It lies on another cut of the crystal than the one that breaks the fewest bonds, on which it ended higher or left its phase. Its cut leaves part of a rumpled layer on each face, so each of its layers here joins parts of two. Like films may lie on either cut, and a difference between them can be mainly due to that. The bare film that its change counts from lies on another cut of the crystal, so that change includes rearranging the film from one cut to the other.", "r²SCAN+rVV10": 4.4, "one-shot HSE06": 5.6}, {"member": "monoclinic (P2₁/c), (011)", "note": "It lies on another cut of the crystal than the one that breaks the fewest bonds, on which it ended higher or left its phase. Its cut leaves part of a rumpled layer on each face, so each of its layers here joins parts of two. Like films may lie on either cut, and a difference between them can be mainly due to that. The bare film that its change counts from lies on another cut of the crystal, so that change includes rearranging the film from one cut to the other. Its cut leaves two unlike faces.", "r²SCAN+rVV10": 4.45, "one-shot HSE06": 5.65}, {"member": "monoclinic (P2₁/c), (110)", "note": "It lies on another cut of the crystal than the one that breaks the fewest bonds, on which it ended higher or left its phase. Its cut leaves part of a rumpled layer on each face, so each of its layers here joins parts of two. Like films may lie on either cut, and a difference between them can be mainly due to that. The bare film that its change counts from lies on another cut of the crystal, so that change includes rearranging the film from one cut to the other. Its cut leaves two unlike faces.", "r²SCAN+rVV10": 4.49, "one-shot HSE06": 5.69}, {"member": "polar orthorhombic (Pca2₁), (011)", "note": "A film that we count as having left this phase is 0.06 J/m² lower in r²SCAN+rVV10. Its faces have over 11 μC/cm² of uncancelled charge. It lies on another cut of the crystal than the one that breaks the fewest bonds, on which it ended higher or left its phase. Its cut leaves part of a rumpled layer on each face, so each of its layers here joins parts of two. Like films may lie on either cut, and a difference between them can be mainly due to that. The bare film that its change counts from lies on another cut of the crystal, so that change includes rearranging the film from one cut to the other. The bare film that its change counts from is only metastable, 0.35 J/m² over one that has left the phase, in r²SCAN+rVV10.", "r²SCAN+rVV10": 4.21, "one-shot HSE06": 5.48}, {"member": "polar orthorhombic (Pca2₁), (101)", "note": "A film that we count as having left this phase is 0.04 J/m² lower in r²SCAN+rVV10. Its faces have over 11 μC/cm² of uncancelled charge. It lies on another cut of the crystal than the one that breaks the fewest bonds, on which it ended higher or left its phase. Its cut leaves part of a rumpled layer on each face, so each of its layers here joins parts of two. Like films may lie on either cut, and a difference between them can be mainly due to that. The bare film that its change counts from lies on another cut of the crystal, so that change includes rearranging the film from one cut to the other. The bare film that its change counts from is only metastable, 0.21 J/m² over one that has left the phase, in r²SCAN+rVV10.", "r²SCAN+rVV10": 3.27, "one-shot HSE06": 4.54}, {"member": "polar orthorhombic (Pca2₁), (110)", "note": "It lies on another cut of the crystal than the one that breaks the fewest bonds, on which it ended higher or left its phase. Its cut leaves part of a rumpled layer on each face, so each of its layers here joins parts of two. Like films may lie on either cut, and a difference between them can be mainly due to that. The bare film that its change counts from lies on another cut of the crystal, so that change includes rearranging the film from one cut to the other. Its cut leaves two unlike faces.", "r²SCAN+rVV10": 4.69, "one-shot HSE06": 5.94}, {"member": "tetragonal (P4₂/nmc), (100)", "note": "It was cut through a plane of cations, which left at least one face grooved or stepped, with its outer plane only partly filled. Its layers here are equal groups of cations in order of their heights as cut, and one may span two planes. It lies on another cut of the crystal than the one that breaks the fewest bonds, on which it ended higher or left its phase. Like films may lie on either cut, and a difference between them can be mainly due to that. The bare film that its change counts from lies on another cut of the crystal, so that change includes rearranging the film from one cut to the other. The bare film that its change counts from is only metastable, 0.30 J/m² over one that has left the phase, in r²SCAN+rVV10.", "r²SCAN+rVV10": 4.9, "one-shot HSE06": 6.17}, {"member": "tetragonal (P4₂/nmc), (112)", "note": "It narrowly fails our marks, and is counted as having left its phase, though it may only be a distorted form of that.", "r²SCAN+rVV10": 4.84, "one-shot HSE06": 6.1}], "agreement": {"margin": 0.05, "one-shot HSE06 against r²SCAN+rVV10": {"on_each_member's_sign": {"agree": 8, "disagree": 0}, "on_each_pair's_order": {"agree": 26, "disagree": 0, "too_close_to_tell": 2}, "mean_difference": 1.24, "mean_absolute_difference_as_percent_of_the_mean_size": 28.1, "mean_absolute_difference_in_changes_between_members_as_percent_of_their_mean_size": 6.9}}}, {"quantity": "the crystal's ionisation energy through the film's faces, as their mean, in eV", "methods_and_checks": ["Single points, in VASP unless another code is named, on r²SCAN+rVV10 structures that the learned potential PET-MAD searched, at 0 K with static nuclei. One-shot HSE06 is HSE06's energy and levels on r²SCAN+rVV10's orbitals, without self-consistency. The crystals' ionisation energies in HSE06, one-shot or self-consistent, against 9 from photoemission on oxides and GaN: 7% off on average (our mark is 10%), and 3 are too large in size; the changes between them are 71% off (mark 50%), and 24 of 27 go the right way. This missed our marks. A search with twice the effort, from another seed, found a lower form, by over 0.02 J/m², in 3 of 34 films with an ending or moved ions that keep their phase. The largest gain was 0.09 J/m², or 8% of their mean surface energy. The records give the forms so found, but a film with no such start may have missed as much. One-shot gaps are wider than self-consistent ones by 10% in TiO2, 32% in CeO2, and within 5% of them in our other compounds that had both."], "members": [{"member": "monoclinic (P2₁/c), (-101)", "note": "It lies on another cut of the crystal than the one that breaks the fewest bonds, on which it ended higher or left its phase. Its cut leaves part of a rumpled layer on each face, so each of its layers here joins parts of two. Like films may lie on either cut, and a difference between them can be mainly due to that. The bare film that its change counts from lies on another cut of the crystal, so that change includes rearranging the film from one cut to the other.", "r²SCAN+rVV10": 8.88, "one-shot HSE06": 9.61}, {"member": "monoclinic (P2₁/c), (011)", "note": "It lies on another cut of the crystal than the one that breaks the fewest bonds, on which it ended higher or left its phase. Its cut leaves part of a rumpled layer on each face, so each of its layers here joins parts of two. Like films may lie on either cut, and a difference between them can be mainly due to that. The bare film that its change counts from lies on another cut of the crystal, so that change includes rearranging the film from one cut to the other. Its cut leaves two unlike faces.", "r²SCAN+rVV10": 9.04, "one-shot HSE06": 9.77}, {"member": "monoclinic (P2₁/c), (110)", "note": "It lies on another cut of the crystal than the one that breaks the fewest bonds, on which it ended higher or left its phase. Its cut leaves part of a rumpled layer on each face, so each of its layers here joins parts of two. Like films may lie on either cut, and a difference between them can be mainly due to that. The bare film that its change counts from lies on another cut of the crystal, so that change includes rearranging the film from one cut to the other. Its cut leaves two unlike faces.", "r²SCAN+rVV10": 9.38, "one-shot HSE06": 10.12}, {"member": "polar orthorhombic (Pca2₁), (011)", "note": "A film that we count as having left this phase is 0.06 J/m² lower in r²SCAN+rVV10. Its faces have over 11 μC/cm² of uncancelled charge. It lies on another cut of the crystal than the one that breaks the fewest bonds, on which it ended higher or left its phase. Its cut leaves part of a rumpled layer on each face, so each of its layers here joins parts of two. Like films may lie on either cut, and a difference between them can be mainly due to that. The bare film that its change counts from lies on another cut of the crystal, so that change includes rearranging the film from one cut to the other. The bare film that its change counts from is only metastable, 0.35 J/m² over one that has left the phase, in r²SCAN+rVV10."}, {"member": "polar orthorhombic (Pca2₁), (101)", "note": "A film that we count as having left this phase is 0.04 J/m² lower in r²SCAN+rVV10. Its faces have over 11 μC/cm² of uncancelled charge. It lies on another cut of the crystal than the one that breaks the fewest bonds, on which it ended higher or left its phase. Its cut leaves part of a rumpled layer on each face, so each of its layers here joins parts of two. Like films may lie on either cut, and a difference between them can be mainly due to that. The bare film that its change counts from lies on another cut of the crystal, so that change includes rearranging the film from one cut to the other. The bare film that its change counts from is only metastable, 0.21 J/m² over one that has left the phase, in r²SCAN+rVV10."}, {"member": "polar orthorhombic (Pca2₁), (110)", "note": "It lies on another cut of the crystal than the one that breaks the fewest bonds, on which it ended higher or left its phase. Its cut leaves part of a rumpled layer on each face, so each of its layers here joins parts of two. Like films may lie on either cut, and a difference between them can be mainly due to that. The bare film that its change counts from lies on another cut of the crystal, so that change includes rearranging the film from one cut to the other. Its cut leaves two unlike faces.", "r²SCAN+rVV10": 9.26, "one-shot HSE06": 10.01}, {"member": "tetragonal (P4₂/nmc), (100)", "note": "It was cut through a plane of cations, which left at least one face grooved or stepped, with its outer plane only partly filled. Its layers here are equal groups of cations in order of their heights as cut, and one may span two planes. It lies on another cut of the crystal than the one that breaks the fewest bonds, on which it ended higher or left its phase. Like films may lie on either cut, and a difference between them can be mainly due to that. The bare film that its change counts from lies on another cut of the crystal, so that change includes rearranging the film from one cut to the other. The bare film that its change counts from is only metastable, 0.30 J/m² over one that has left the phase, in r²SCAN+rVV10.", "r²SCAN+rVV10": 9.58, "one-shot HSE06": 10.28}, {"member": "tetragonal (P4₂/nmc), (112)", "note": "It narrowly fails our marks, and is counted as having left its phase, though it may only be a distorted form of that."}], "agreement": {"margin": 0.05, "one-shot HSE06 against r²SCAN+rVV10": {"on_each_member's_sign": {"agree": 5, "disagree": 0}, "on_each_pair's_order": {"agree": 10, "disagree": 0}, "mean_difference": 0.73, "mean_absolute_difference_as_percent_of_the_mean_size": 7.9, "mean_absolute_difference_in_changes_between_members_as_percent_of_their_mean_size": 6.3}}}, {"quantity": "the energy of the change from the bare film, against free HF and H2O at 0 K, in eV for each (O replaced by 2 F)", "methods_and_checks": ["Single points, in VASP unless another code is named, on r²SCAN+rVV10 structures that the learned potential PET-MAD searched, at 0 K with static nuclei. One-shot HSE06 is HSE06's energy and levels on r²SCAN+rVV10's orbitals, without self-consistency. It hasn't been checked against measurements. A search with twice the effort, from another seed, found a lower form, by over 0.02 J/m², in 3 of 34 films with an ending or moved ions that keep their phase. The largest gain was 0.09 J/m², or 8% of their mean surface energy. The records give the forms so found, but a film with no such start may have missed as much."], "members": [{"member": "monoclinic (P2₁/c), (-101)", "note": "It lies on another cut of the crystal than the one that breaks the fewest bonds, on which it ended higher or left its phase. Its cut leaves part of a rumpled layer on each face, so each of its layers here joins parts of two. Like films may lie on either cut, and a difference between them can be mainly due to that. The bare film that its change counts from lies on another cut of the crystal, so that change includes rearranging the film from one cut to the other.", "r²SCAN+rVV10": -2.216, "r²SCAN": -2.165, "PBEsol": -1.917, "LDA": -2.166, "one-shot HSE06": -1.958}, {"member": "monoclinic (P2₁/c), (011)", "note": "It lies on another cut of the crystal than the one that breaks the fewest bonds, on which it ended higher or left its phase. Its cut leaves part of a rumpled layer on each face, so each of its layers here joins parts of two. Like films may lie on either cut, and a difference between them can be mainly due to that. The bare film that its change counts from lies on another cut of the crystal, so that change includes rearranging the film from one cut to the other. Its cut leaves two unlike faces.", "r²SCAN+rVV10": -2.312, "r²SCAN": -2.261, "PBEsol": -2.011, "LDA": -2.244, "one-shot HSE06": -2.06}, {"member": "monoclinic (P2₁/c), (110)", "note": "It lies on another cut of the crystal than the one that breaks the fewest bonds, on which it ended higher or left its phase. Its cut leaves part of a rumpled layer on each face, so each of its layers here joins parts of two. Like films may lie on either cut, and a difference between them can be mainly due to that. The bare film that its change counts from lies on another cut of the crystal, so that change includes rearranging the film from one cut to the other. Its cut leaves two unlike faces.", "r²SCAN+rVV10": -2.13, "r²SCAN": -2.078, "PBEsol": -1.816, "LDA": -2.031, "one-shot HSE06": -1.872}, {"member": "polar orthorhombic (Pca2₁), (011)", "note": "A film that we count as having left this phase is 0.06 J/m² lower in r²SCAN+rVV10. Its faces have over 11 μC/cm² of uncancelled charge. It lies on another cut of the crystal than the one that breaks the fewest bonds, on which it ended higher or left its phase. Its cut leaves part of a rumpled layer on each face, so each of its layers here joins parts of two. Like films may lie on either cut, and a difference between them can be mainly due to that. The bare film that its change counts from lies on another cut of the crystal, so that change includes rearranging the film from one cut to the other. The bare film that its change counts from is only metastable, 0.35 J/m² over one that has left the phase, in r²SCAN+rVV10.", "r²SCAN+rVV10": -2.193, "r²SCAN": -2.142, "PBEsol": -1.884, "LDA": -2.123, "one-shot HSE06": -1.962}, {"member": "polar orthorhombic (Pca2₁), (101)", "note": "A film that we count as having left this phase is 0.04 J/m² lower in r²SCAN+rVV10. Its faces have over 11 μC/cm² of uncancelled charge. It lies on another cut of the crystal than the one that breaks the fewest bonds, on which it ended higher or left its phase. Its cut leaves part of a rumpled layer on each face, so each of its layers here joins parts of two. Like films may lie on either cut, and a difference between them can be mainly due to that. The bare film that its change counts from lies on another cut of the crystal, so that change includes rearranging the film from one cut to the other. The bare film that its change counts from is only metastable, 0.21 J/m² over one that has left the phase, in r²SCAN+rVV10.", "r²SCAN+rVV10": -2.41, "r²SCAN": -2.349, "PBEsol": -2.089, "LDA": -2.342, "one-shot HSE06": -2.14}, {"member": "polar orthorhombic (Pca2₁), (110)", "note": "It lies on another cut of the crystal than the one that breaks the fewest bonds, on which it ended higher or left its phase. Its cut leaves part of a rumpled layer on each face, so each of its layers here joins parts of two. Like films may lie on either cut, and a difference between them can be mainly due to that. The bare film that its change counts from lies on another cut of the crystal, so that change includes rearranging the film from one cut to the other. Its cut leaves two unlike faces.", "r²SCAN+rVV10": -2.278, "r²SCAN": -2.226, "PBEsol": -1.967, "LDA": -2.201, "one-shot HSE06": -2.031}, {"member": "tetragonal (P4₂/nmc), (100)", "note": "It was cut through a plane of cations, which left at least one face grooved or stepped, with its outer plane only partly filled. Its layers here are equal groups of cations in order of their heights as cut, and one may span two planes. It lies on another cut of the crystal than the one that breaks the fewest bonds, on which it ended higher or left its phase. Like films may lie on either cut, and a difference between them can be mainly due to that. The bare film that its change counts from lies on another cut of the crystal, so that change includes rearranging the film from one cut to the other. The bare film that its change counts from is only metastable, 0.30 J/m² over one that has left the phase, in r²SCAN+rVV10.", "r²SCAN+rVV10": -2.289, "r²SCAN": -2.224, "PBEsol": -1.988, "LDA": -2.286, "one-shot HSE06": -2.047}], "agreement": {"margin": 0.03, "all methods": {"on_each_member's_sign": {"agree": 7, "disagree": 0}, "on_each_pair's_order": {"agree": 17, "disagree": 1, "too_close_to_tell": 3}}, "r²SCAN against r²SCAN+rVV10": {"on_each_member's_sign": {"agree": 7, "disagree": 0}, "on_each_pair's_order": {"agree": 18, "disagree": 0, "too_close_to_tell": 3}, "mean_difference": 0.0547, "mean_absolute_difference_as_percent_of_the_mean_size": 2.4, "mean_absolute_difference_in_changes_between_members_as_percent_of_their_mean_size": 5.5}, "PBEsol against r²SCAN+rVV10": {"on_each_member's_sign": {"agree": 7, "disagree": 0}, "on_each_pair's_order": {"agree": 18, "disagree": 0, "too_close_to_tell": 3}, "mean_difference": 0.308, "mean_absolute_difference_as_percent_of_the_mean_size": 13.6, "mean_absolute_difference_in_changes_between_members_as_percent_of_their_mean_size": 8.9}, "LDA against r²SCAN+rVV10": {"on_each_member's_sign": {"agree": 7, "disagree": 0}, "on_each_pair's_order": {"agree": 18, "disagree": 0, "too_close_to_tell": 3}, "mean_difference": 0.0621, "mean_absolute_difference_as_percent_of_the_mean_size": 2.7, "mean_absolute_difference_in_changes_between_members_as_percent_of_their_mean_size": 29.9}, "one-shot HSE06 against r²SCAN+rVV10": {"on_each_member's_sign": {"agree": 7, "disagree": 0}, "on_each_pair's_order": {"agree": 17, "disagree": 0, "too_close_to_tell": 4}, "mean_difference": 0.251, "mean_absolute_difference_as_percent_of_the_mean_size": 11.1, "mean_absolute_difference_in_changes_between_members_as_percent_of_their_mean_size": 13.9}}}, {"quantity": "the mean surface stress, in N/m", "methods_and_checks": ["Single points, in VASP unless another code is named, on r²SCAN+rVV10 structures that the learned potential PET-MAD searched, at 0 K with static nuclei. One-shot HSE06 is HSE06's energy and levels on r²SCAN+rVV10's orbitals, without self-consistency. It hasn't been checked against measurements. A search with twice the effort, from another seed, found a lower form, by over 0.02 J/m², in 3 of 34 films with an ending or moved ions that keep their phase. The largest gain was 0.09 J/m², or 8% of their mean surface energy. The records give the forms so found, but a film with no such start may have missed as much."], "members": [{"member": "monoclinic (P2₁/c), (-101)", "note": "It lies on another cut of the crystal than the one that breaks the fewest bonds, on which it ended higher or left its phase. Its cut leaves part of a rumpled layer on each face, so each of its layers here joins parts of two. Like films may lie on either cut, and a difference between them can be mainly due to that. The bare film that its change counts from lies on another cut of the crystal, so that change includes rearranging the film from one cut to the other.", "r²SCAN+rVV10": -0.11}, {"member": "monoclinic (P2₁/c), (011)", "note": "It lies on another cut of the crystal than the one that breaks the fewest bonds, on which it ended higher or left its phase. Its cut leaves part of a rumpled layer on each face, so each of its layers here joins parts of two. Like films may lie on either cut, and a difference between them can be mainly due to that. The bare film that its change counts from lies on another cut of the crystal, so that change includes rearranging the film from one cut to the other. Its cut leaves two unlike faces.", "r²SCAN+rVV10": 0.95}, {"member": "monoclinic (P2₁/c), (110)", "note": "It lies on another cut of the crystal than the one that breaks the fewest bonds, on which it ended higher or left its phase. Its cut leaves part of a rumpled layer on each face, so each of its layers here joins parts of two. Like films may lie on either cut, and a difference between them can be mainly due to that. The bare film that its change counts from lies on another cut of the crystal, so that change includes rearranging the film from one cut to the other. Its cut leaves two unlike faces.", "r²SCAN+rVV10": 0.96}, {"member": "polar orthorhombic (Pca2₁), (011)", "note": "A film that we count as having left this phase is 0.06 J/m² lower in r²SCAN+rVV10. Its faces have over 11 μC/cm² of uncancelled charge. It lies on another cut of the crystal than the one that breaks the fewest bonds, on which it ended higher or left its phase. Its cut leaves part of a rumpled layer on each face, so each of its layers here joins parts of two. Like films may lie on either cut, and a difference between them can be mainly due to that. The bare film that its change counts from lies on another cut of the crystal, so that change includes rearranging the film from one cut to the other. The bare film that its change counts from is only metastable, 0.35 J/m² over one that has left the phase, in r²SCAN+rVV10."}, {"member": "polar orthorhombic (Pca2₁), (101)", "note": "A film that we count as having left this phase is 0.04 J/m² lower in r²SCAN+rVV10. Its faces have over 11 μC/cm² of uncancelled charge. It lies on another cut of the crystal than the one that breaks the fewest bonds, on which it ended higher or left its phase. Its cut leaves part of a rumpled layer on each face, so each of its layers here joins parts of two. Like films may lie on either cut, and a difference between them can be mainly due to that. The bare film that its change counts from lies on another cut of the crystal, so that change includes rearranging the film from one cut to the other. The bare film that its change counts from is only metastable, 0.21 J/m² over one that has left the phase, in r²SCAN+rVV10."}, {"member": "polar orthorhombic (Pca2₁), (110)", "note": "It lies on another cut of the crystal than the one that breaks the fewest bonds, on which it ended higher or left its phase. Its cut leaves part of a rumpled layer on each face, so each of its layers here joins parts of two. Like films may lie on either cut, and a difference between them can be mainly due to that. The bare film that its change counts from lies on another cut of the crystal, so that change includes rearranging the film from one cut to the other. Its cut leaves two unlike faces.", "r²SCAN+rVV10": -0.5}, {"member": "tetragonal (P4₂/nmc), (100)", "note": "It was cut through a plane of cations, which left at least one face grooved or stepped, with its outer plane only partly filled. Its layers here are equal groups of cations in order of their heights as cut, and one may span two planes. It lies on another cut of the crystal than the one that breaks the fewest bonds, on which it ended higher or left its phase. Like films may lie on either cut, and a difference between them can be mainly due to that. The bare film that its change counts from lies on another cut of the crystal, so that change includes rearranging the film from one cut to the other. The bare film that its change counts from is only metastable, 0.30 J/m² over one that has left the phase, in r²SCAN+rVV10.", "r²SCAN+rVV10": 0.06}, {"member": "tetragonal (P4₂/nmc), (112)", "note": "It narrowly fails our marks, and is counted as having left its phase, though it may only be a distorted form of that."}]}, {"quantity": "the vacuum's level beside the polarisation's negative face, over that beside its positive one, in eV", "methods_and_checks": ["Single points, in VASP unless another code is named, on r²SCAN+rVV10 structures that the learned potential PET-MAD searched, at 0 K with static nuclei. One-shot HSE06 is HSE06's energy and levels on r²SCAN+rVV10's orbitals, without self-consistency. It hasn't been checked against measurements. A search with twice the effort, from another seed, found a lower form, by over 0.02 J/m², in 3 of 34 films with an ending or moved ions that keep their phase. The largest gain was 0.09 J/m², or 8% of their mean surface energy. The records give the forms so found, but a film with no such start may have missed as much."], "members": [{"member": "polar orthorhombic (Pca2₁), (011)", "note": "A film that we count as having left this phase is 0.06 J/m² lower in r²SCAN+rVV10. Its faces have over 11 μC/cm² of uncancelled charge. It lies on another cut of the crystal than the one that breaks the fewest bonds, on which it ended higher or left its phase. Its cut leaves part of a rumpled layer on each face, so each of its layers here joins parts of two. Like films may lie on either cut, and a difference between them can be mainly due to that. The bare film that its change counts from lies on another cut of the crystal, so that change includes rearranging the film from one cut to the other. The bare film that its change counts from is only metastable, 0.35 J/m² over one that has left the phase, in r²SCAN+rVV10.", "r²SCAN+rVV10": 0.5, "r²SCAN": 0.5, "PBEsol": 0.44, "LDA": 0.44}, {"member": "polar orthorhombic (Pca2₁), (101)", "note": "A film that we count as having left this phase is 0.04 J/m² lower in r²SCAN+rVV10. Its faces have over 11 μC/cm² of uncancelled charge. It lies on another cut of the crystal than the one that breaks the fewest bonds, on which it ended higher or left its phase. Its cut leaves part of a rumpled layer on each face, so each of its layers here joins parts of two. Like films may lie on either cut, and a difference between them can be mainly due to that. The bare film that its change counts from lies on another cut of the crystal, so that change includes rearranging the film from one cut to the other. The bare film that its change counts from is only metastable, 0.21 J/m² over one that has left the phase, in r²SCAN+rVV10.", "r²SCAN+rVV10": 2.55, "r²SCAN": 2.55, "PBEsol": 2.34, "LDA": 2.34}], "agreement": {"margin": 0.05, "all methods": {"on_each_member's_sign": {"agree": 2, "disagree": 0}, "on_each_pair's_order": {"agree": 1, "disagree": 0}}, "r²SCAN against r²SCAN+rVV10": {"on_each_member's_sign": {"agree": 2, "disagree": 0}, "on_each_pair's_order": {"agree": 1, "disagree": 0}, "mean_difference": 0.0, "mean_absolute_difference_as_percent_of_the_mean_size": 0.0, "mean_absolute_difference_in_changes_between_members_as_percent_of_their_mean_size": 0.0}, "PBEsol against r²SCAN+rVV10": {"on_each_member's_sign": {"agree": 2, "disagree": 0}, "on_each_pair's_order": {"agree": 1, "disagree": 0}, "mean_difference": -0.135, "mean_absolute_difference_as_percent_of_the_mean_size": 8.9, "mean_absolute_difference_in_changes_between_members_as_percent_of_their_mean_size": 7.3}, "LDA against r²SCAN+rVV10": {"on_each_member's_sign": {"agree": 2, "disagree": 0}, "on_each_pair's_order": {"agree": 1, "disagree": 0}, "mean_difference": -0.135, "mean_absolute_difference_as_percent_of_the_mean_size": 8.9, "mean_absolute_difference_in_changes_between_members_as_percent_of_their_mean_size": 7.3}}}, {"quantity": "the polar shift in the film's middle, as a percentage of the crystal's", "methods_and_checks": ["Single points, in VASP unless another code is named, on r²SCAN+rVV10 structures that the learned potential PET-MAD searched, at 0 K with static nuclei. One-shot HSE06 is HSE06's energy and levels on r²SCAN+rVV10's orbitals, without self-consistency. It hasn't been checked against measurements. A search with twice the effort, from another seed, found a lower form, by over 0.02 J/m², in 3 of 34 films with an ending or moved ions that keep their phase. The largest gain was 0.09 J/m², or 8% of their mean surface energy. The records give the forms so found, but a film with no such start may have missed as much."], "members": [{"member": "polar orthorhombic (Pca2₁), (011)", "note": "A film that we count as having left this phase is 0.06 J/m² lower in r²SCAN+rVV10. Its faces have over 11 μC/cm² of uncancelled charge. It lies on another cut of the crystal than the one that breaks the fewest bonds, on which it ended higher or left its phase. Its cut leaves part of a rumpled layer on each face, so each of its layers here joins parts of two. Like films may lie on either cut, and a difference between them can be mainly due to that. The bare film that its change counts from lies on another cut of the crystal, so that change includes rearranging the film from one cut to the other. The bare film that its change counts from is only metastable, 0.35 J/m² over one that has left the phase, in r²SCAN+rVV10.", "r²SCAN+rVV10": 51.0}, {"member": "polar orthorhombic (Pca2₁), (101)", "note": "A film that we count as having left this phase is 0.04 J/m² lower in r²SCAN+rVV10. Its faces have over 11 μC/cm² of uncancelled charge. It lies on another cut of the crystal than the one that breaks the fewest bonds, on which it ended higher or left its phase. Its cut leaves part of a rumpled layer on each face, so each of its layers here joins parts of two. Like films may lie on either cut, and a difference between them can be mainly due to that. The bare film that its change counts from lies on another cut of the crystal, so that change includes rearranging the film from one cut to the other. The bare film that its change counts from is only metastable, 0.21 J/m² over one that has left the phase, in r²SCAN+rVV10.", "r²SCAN+rVV10": 62.0}, {"member": "polar orthorhombic (Pca2₁), (110)", "note": "It lies on another cut of the crystal than the one that breaks the fewest bonds, on which it ended higher or left its phase. Its cut leaves part of a rumpled layer on each face, so each of its layers here joins parts of two. Like films may lie on either cut, and a difference between them can be mainly due to that. The bare film that its change counts from lies on another cut of the crystal, so that change includes rearranging the film from one cut to the other. Its cut leaves two unlike faces.", "r²SCAN+rVV10": 93.0}]}]}